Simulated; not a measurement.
{"material": "P2₁3 PdGa(110) on Pm-3m ScRh₃(110)", "family": "joints between two conductors", "design": {"substrate": "ScRh3", "film": "PdGa", "fit": 1}, "method": "One abrupt interface between two stoichiometric slabs in vacuum, at 0 K, with the film strained to the substrate. Indices are on the axes of each space group's standard setting. Each crystal was relaxed beforehand in r²SCAN+rVV10 in VASP. The learned potential PET-MAD ranked its faces and endings, and with D3 chose the arrangement, and but for magnetic metals and some other magnets set the film's thinning and inner displacements and each slab's far face, which DFT holds as they are. r²SCAN+rVV10 in our DFT code (PAW, 480 eV, dipole correction) relaxed up to 6 Å on each side of the interface, and the same atoms of each slab alone, for up to three pairs of endings. The values are those of the pair with the highest work of separation less the cost of its two cuts, which is the potential's less what the bare slabs gain in DFT.", "check_against_measurements": {"summary": "The works were compared with published values for 30 pairs. The 6 pairs of solid elements, whose values rest on estimated surface energies, were 0.27 J/m² off (root mean square), but the 24 of a metal on a carbide, nitride or boride, mostly measured as liquid drops and then raised by 28% (the median by which the solid metals' calculated surface energies exceed their liquids' measured surface tensions), were 1.3 J/m² too high on average, and their differences hardly beat predicting none (1.15 against 1.26 J/m²). The work functions of 41 faces, nearly all of elements, were 0.31 eV off, and 0.11 eV too low on average. Works between other compounds, and the distance, are unchecked. About a fifth of the library was added after this comparison: most of its magnets, ordered alloys and semimetals, every crystal of over 24 atoms, and those with Pr, Nd or a noble gas.", "properties": {"work of separation": {"bar": "missed, with an error in a change of 1.18 J/m², against a bar of 0.45 and 1.44 for predicting no change", "least_change_taken_as_resolved": "1.45 J/m²"}, "contact potential": {"bar": "missed, with an error in a change of 0.41 eV, against a bar of 0.30 and 0.82 for predicting no change", "least_change_taken_as_resolved": "0.45 eV"}}}, "warnings": ["Nothing tests how far the two crystals would react in time, or whether this interface could be grown. Other faces, endings or oxygen contents can give very different values."], "substrate": {"formula": "ScRh3", "space_group": "Pm-3m", "lattice_lengths_A": [3.891, 3.891, 3.891], "face": "(110)", "cells_in_the_ending": 1, "outer_planes_before_relaxing": "Rh₂, ScRh at 1.4 Å, Rh₂ at 2.8 Å", "on_the_relaxed_bare_face": "each element's outermost atom lies at a depth of 0.0 Å for Rh and 1.2 Å for Sc", "bare_work_function_eV": 4.44}, "film": {"formula": "PdGa", "space_group": "P2_13", "lattice_lengths_A": [4.889, 4.889, 4.889], "face": "(110)", "cells_in_the_ending": 1, "outer_planes_before_relaxing": "Ga, Ga at 0.4 Å, PdGa at 1.1 Å, Pd₂ at 2.0 Å", "on_the_relaxed_bare_face": "each element's outermost atom lies at a depth of 0.0 Å for Ga and 0.9 Å for Pd", "note": "The lattice lengths are the unstrained crystal's, and the bare levels the strained film's.", "bare_work_function_eV": 4.32}, "fit": "2 cells of PdGa(110) on 3 of ScRh₃(110), with [1-10] along [1-11], in 64.2 Å² and 124 atoms; the film is strained by −2.5% and −2.5% in the plane and +2.9% along its normal", "values": {"work_of_separation_J_per_m2": 4.31, "shortest_distance_across_A": 2.47, "contact_potential_eV": -0.12}, "standard_errors": {"work_of_separation_J_per_m2": 0.11, "contact_potential_eV": 0.22, "shortest_distance_across_A": 0.02}, "definitions": {"work_of_separation_J_per_m2": "The energy to part the interface into two relaxed slabs, with the film still strained.", "shortest_distance_across_A": "The shortest distance between an atom of the substrate and one of the film.", "contact_potential_eV": "The film's work function less the substrate's, on the bare faces that join.", "standard_errors": "Rough allowances for tied endings, a field in a slab, charge in r²SCAN's bands or a semimetal's gap on the k-mesh. They aren't statistical, and leave out the method's own error."}, "search": ["the learned potential PET-MAD, with D3's dispersion, relaxed 96 placings of 6 pairs of endings, and has a work of separation of 4.64 J/m² for this one", "ScRh₃ ends, before relaxing and in one cell of its face, in Rh₂, ScRh at 1.4 Å, Rh₂ at 2.8 Å", "PdGa ends, before relaxing and in one cell of its face, in Ga, Ga at 0.4 Å, PdGa at 1.1 Å, Pd₂ at 2.0 Å", "PdGa is chiral, and the search may have laid it in either hand"], "other_endings": ["in the same DFT with PdGa ending in Ga, PdGa at 0.6 Å, Pd₂ at 1.5 Å, PdGa at 2.4 Å, which ranks 0.07 J/m² behind: contact potential +0.31 eV and work of separation 4.09 J/m², with a bare work function of 4.75 eV for PdGa and Ga–Rh nearest across (its joined cell's furthest atom, of Ga, moved 1.66 Å; less sure, for a rearranged joined cell)", "in the same DFT with ScRh₃ ending in ScRh, Rh₂ at 1.4 Å, ScRh at 2.8 Å and PdGa ending in Ga, PdGa at 0.6 Å, Pd₂ at 1.5 Å, PdGa at 2.4 Å, which ranks 0.58 J/m² behind: contact potential +0.93 eV and work of separation 3.59 J/m², with a bare work function of 3.82 eV for ScRh₃, a bare work function of 4.75 eV for PdGa and Ga–Rh nearest across (its joined cell's furthest atom, of Ga, moved 1.83 Å; less sure, for a rearranged joined cell)", "another pair of endings ties with the first, in this ranking or in the potential's alone, so its values could have come first"], "bonding": "shortest distance across 2.47 Å (Ga–Rh, the film's atom first); contacts within 1.17 times their covalent radii and 0.7 Å of both atoms' shortest: Ga–Rh 38.9 per nm² at 2.47–2.99 Å, Pd–Rh 12.5 per nm² at 2.60–3.00 Å, Ga–Sc 4.7 per nm² at 2.71–2.99 Å", "structure": {"cell_A": [[3.891, 5.503, 0.0], [-7.782, 5.503, 0.0], [0.0, 0.0, 40.32]], "symbols": "Sc Rh Rh Rh Sc Rh Rh Rh Sc Rh Rh Rh Sc Rh Rh Rh Sc Rh Rh Rh Sc Rh Rh Rh Sc Rh Rh Rh Sc Rh Rh Rh Sc Rh Rh Rh Sc Rh Rh Rh Sc Rh Rh Rh Sc Rh Rh Rh Sc Rh Rh Rh Sc Rh Rh Rh Sc Rh Rh Rh Pd Ga Pd Pd Pd Ga Ga Ga Pd Ga Pd Pd Pd Ga Ga Ga Pd Ga Pd Pd Pd Ga Ga Ga Pd Ga Pd Pd Pd Ga Ga Ga Pd Ga Pd Pd Pd Ga Ga Ga Pd Ga Pd Pd Pd Ga Ga Ga Pd Ga Pd Pd Pd Ga Ga Ga Pd Ga Pd Pd Pd Ga Ga Ga", "substrate_atoms": 60, "positions_from_the_learned_potential_A": [[-3.89, 8.26, 6.82], [-7.78, 5.5, 6.85], [-5.83, 4.14, 8.08], [-1.94, 6.86, 8.08], [-3.89, 5.5, 9.5], [-3.89, 8.25, 9.44], [-1.95, 6.88, 10.84], [-1.95, 9.62, 10.84], [-3.89, 8.25, 12.21], [-3.89, 5.5, 12.21], [-1.95, 9.63, 13.59], [-1.95, 6.88, 13.59], [-3.9, 5.51, 14.97], [-3.88, 8.26, 14.93], [-1.94, 6.86, 16.36], [-5.85, 4.14, 16.37], [-3.88, 8.26, 17.57], [-3.89, 5.48, 17.73], [-5.84, 4.14, 19.31], [-2.0, 6.83, 19.25], [0.01, 2.75, 6.82], [0.0, 5.5, 6.85], [1.95, 4.14, 8.08], [-5.83, 6.86, 8.08], [0.0, 0.0, 9.5], [0.0, 2.75, 9.44], [-5.84, 6.88, 10.84], [1.95, 4.12, 10.84], [-0.0, 2.75, 12.21], [0.0, 0.0, 12.21], [1.95, 4.13, 13.59], [-5.84, 6.88, 13.59], [3.87, 5.51, 14.98], [0.0, 2.76, 14.93], [-5.84, 6.86, 16.28], [1.94, 4.14, 16.33], [0.04, 2.7, 17.61], [3.84, 5.49, 17.78], [1.92, 4.09, 19.25], [-5.83, 6.82, 18.93], [-3.89, 2.75, 6.82], [-3.89, 5.5, 6.85], [-1.94, 4.14, 8.08], [1.95, 6.86, 8.08], [0.0, 5.5, 9.5], [-3.89, 2.75, 9.44], [-1.95, 1.38, 10.84], [-1.95, 4.12, 10.84], [-0.0, 8.25, 12.21], [-0.0, 5.5, 12.21], [-1.95, 4.13, 13.59], [1.95, 6.88, 13.59], [0.01, 5.52, 14.93], [-3.9, 2.76, 14.98], [1.93, 6.89, 16.38], [-1.95, 4.12, 16.29], [-0.07, 8.25, 17.74], [0.03, 5.51, 17.65], [-1.89, 4.11, 18.9], [-1.93, 1.41, 19.28], [-1.96, 7.34, 33.36], [-1.98, 1.57, 33.5], [-3.56, 3.39, 32.79], [-0.58, 3.42, 32.52], [0.18, 6.16, 31.78], [-2.19, 5.29, 31.95], [-1.33, 8.03, 31.08], [-2.29, 2.59, 30.73], [-3.87, 4.52, 30.01], [-0.0, 4.28, 30.11], [-1.56, 6.12, 29.32], [1.37, 6.15, 29.0], [-1.76, 3.38, 28.31], [-0.25, 8.07, 28.26], [-3.28, 5.3, 27.61], [-0.36, 5.32, 27.18], [-1.93, 7.29, 26.49], [-1.96, 1.54, 26.55], [-3.5, 3.39, 25.75], [-0.57, 3.4, 25.48], [0.19, 6.12, 24.75], [-2.2, 5.32, 24.66], [-1.32, 8.01, 24.02], [-2.33, 2.52, 23.68], [-3.9, 4.52, 22.97], [-0.03, 4.32, 22.94], [-1.59, 6.16, 22.12], [1.48, 6.13, 21.93], [-1.89, 3.37, 21.41], [-0.33, 8.05, 20.73], [-3.67, 5.18, 20.32], [-0.07, 5.37, 20.11], [1.93, 4.59, 33.36], [-5.87, 4.32, 33.5], [0.33, 0.64, 32.79], [-4.47, 6.17, 32.52], [-3.71, 8.91, 31.78], [1.7, 2.54, 31.95], [2.56, 5.28, 31.08], [-6.18, 5.34, 30.73], [0.02, 1.77, 30.01], [-3.89, 7.03, 30.11], [2.34, 3.37, 29.32], [-2.52, 8.91, 29.0], [-5.65, 6.13, 28.31], [3.64, 5.32, 28.26], [0.61, 2.55, 27.61], [-4.25, 8.07, 27.18], [1.96, 4.54, 26.49], [-5.85, 4.29, 26.55], [0.39, 0.64, 25.75], [-4.45, 6.16, 25.49], [-3.69, 8.88, 24.76], [1.7, 2.59, 24.68], [2.58, 5.28, 24.01], [-6.22, 5.29, 23.71], [0.0, 1.79, 22.98], [-3.9, 7.06, 23.0], [2.31, 3.43, 22.18], [-2.47, 8.91, 21.98], [-5.72, 6.15, 21.46], [3.73, 5.32, 20.44], [0.3, 2.52, 20.47], [-4.03, 8.0, 20.27]], "relaxed_positions_A": [[-3.89, 8.26, 6.82], [-7.78, 5.5, 6.85], [-5.83, 4.14, 8.08], [-1.94, 6.86, 8.08], [-3.89, 5.5, 9.5], [-3.89, 8.25, 9.44], [-1.95, 6.88, 10.84], [-1.95, 9.62, 10.84], [-3.89, 8.25, 12.21], [-3.89, 5.5, 12.21], [-1.95, 9.63, 13.59], [-1.95, 6.88, 13.59], [-3.89, 5.49, 14.97], [-3.89, 8.25, 14.93], [-1.94, 6.86, 16.34], [-5.83, 4.12, 16.36], [-3.86, 8.25, 17.56], [-3.88, 5.46, 17.71], [-5.87, 4.13, 19.31], [-1.99, 6.82, 19.25], [0.01, 2.75, 6.82], [0.0, 5.5, 6.85], [1.95, 4.14, 8.08], [-5.83, 6.86, 8.08], [0.0, 0.0, 9.5], [0.0, 2.75, 9.44], [-5.84, 6.88, 10.84], [1.95, 4.12, 10.84], [0.0, 2.75, 12.21], [0.0, 0.0, 12.21], [1.95, 4.13, 13.59], [-5.84, 6.88, 13.59], [3.88, 5.5, 15.0], [0.0, 2.75, 14.93], [-5.83, 6.87, 16.28], [1.94, 4.12, 16.34], [0.02, 2.71, 17.61], [3.85, 5.49, 17.76], [1.92, 4.07, 19.23], [-5.83, 6.8, 18.94], [-3.89, 2.75, 6.82], [-3.89, 5.5, 6.85], [-1.94, 4.14, 8.08], [1.95, 6.86, 8.08], [0.0, 5.5, 9.5], [-3.89, 2.75, 9.44], [-1.95, 1.38, 10.84], [-1.95, 4.12, 10.84], [0.0, 8.25, 12.21], [0.0, 5.5, 12.21], [-1.95, 4.13, 13.59], [1.95, 6.88, 13.59], [0.01, 5.5, 14.96], [-3.9, 2.75, 14.96], [1.94, 6.88, 16.36], [-1.95, 4.09, 16.28], [-0.06, 8.22, 17.72], [0.02, 5.49, 17.67], [-1.91, 4.1, 18.92], [-1.93, 1.4, 19.28], [-1.96, 7.37, 33.4], [-1.98, 1.61, 33.54], [-3.56, 3.42, 32.82], [-0.58, 3.46, 32.55], [0.19, 6.19, 31.81], [-2.19, 5.33, 31.99], [-1.33, 8.07, 31.11], [-2.29, 2.62, 30.76], [-3.87, 4.55, 30.04], [-0.0, 4.31, 30.15], [-1.55, 6.16, 29.35], [1.37, 6.19, 29.03], [-1.76, 3.41, 28.34], [-0.25, 8.1, 28.29], [-3.28, 5.33, 27.64], [-0.36, 5.36, 27.21], [-1.93, 7.32, 26.52], [-1.96, 1.58, 26.58], [-3.5, 3.42, 25.78], [-0.56, 3.44, 25.53], [0.18, 6.15, 24.77], [-2.19, 5.35, 24.69], [-1.32, 8.05, 24.06], [-2.33, 2.58, 23.72], [-3.9, 4.58, 22.97], [-0.03, 4.36, 22.98], [-1.59, 6.2, 22.11], [1.46, 6.19, 21.96], [-1.88, 3.39, 21.42], [-0.3, 8.06, 20.7], [-3.7, 5.21, 20.31], [-0.06, 5.34, 20.13], [1.94, 4.62, 33.4], [-5.87, 4.36, 33.54], [0.33, 0.67, 32.82], [-4.47, 6.21, 32.55], [-3.71, 8.94, 31.81], [1.7, 2.57, 31.99], [2.56, 5.32, 31.11], [-6.18, 5.37, 30.76], [0.02, 1.8, 30.04], [-3.89, 7.07, 30.15], [2.34, 3.41, 29.35], [-2.52, 8.94, 29.03], [-5.65, 6.16, 28.34], [3.64, 5.35, 28.29], [0.61, 2.58, 27.64], [-4.25, 8.11, 27.21], [1.96, 4.57, 26.52], [-5.85, 4.33, 26.58], [0.39, 0.67, 25.78], [-4.44, 6.19, 25.52], [-3.71, 8.91, 24.77], [1.69, 2.61, 24.72], [2.56, 5.32, 24.06], [-6.21, 5.33, 23.75], [-0.0, 1.85, 23.02], [-3.92, 7.1, 23.02], [2.32, 3.48, 22.15], [-2.45, 8.95, 22.0], [-5.75, 6.16, 21.47], [3.73, 5.32, 20.41], [0.31, 2.51, 20.48], [-4.01, 8.01, 20.26]], "largest_force_eV_per_A": 0.034}, "run_times": ["structure search with the learned potential PET-MAD and D3 (124 atoms): 278 s on 16 vCPUs (Intel Xeon).", "r²SCAN+rVV10 relaxation of a slab in our DFT code, 7 runs (60 to 124 atoms): 40 to 768 s each on 16 vCPUs (AMD EPYC, Intel Xeon).", "r²SCAN+rVV10 single point of a slab in our DFT code, 3 runs (124 atoms): 232 to 317 s each on 60 vCPUs (Intel Xeon).", "r²SCAN+rVV10 single point of a slab in our DFT code, 4 runs (60 to 64 atoms): 37 to 142 s each on 16 vCPUs (AMD EPYC, Intel Xeon)."]}